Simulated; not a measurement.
{"material": "MgB2", "structure_type": "space group P6/mmm", "space_group": "P6/mmm (191)", "method": "Plane-wave PAW DFT, on a perfect, fully ordered crystal. r²SCAN, PBEsol and RPBE each relaxed it at 0 K within its space group, and searched its primitive cell for a lower electronic or magnetic state. Each keeps its own lattice. The main method is r²SCAN, whose lattice and moments any further method takes, with no such search. Spin–orbit coupling is left out unless it's named. Each film or square line is a flawless single crystal at 295 K, with the bulk's bands, and with walls that are assumed to scatter every electron diffusely. Grain boundaries, liners, surface states and confinement are left out, so the narrowest widths only show that model's limit. It's solved in the relaxation-time approximation, in which each state takes the transport time of the nearest patch of the Fermi surface in the bulk's full Boltzmann solution for scattering by phonons. A mean is over 192 evenly spread orientations, as for long grains in series.", "lab_check": "This model passed its lab check on elemental metals' films. With diffuse faces the main method differed from 16 measured rises in resistivity of thin single-crystal films, of 6 elemental metals and nearly all from one laboratory, by 39% on average (12 too low), where our limit for passing is 50%, and gave about half of the one magnet's. It differed from 12 less certain values by a factor of 1.5 on average. An earlier study of this model missed a stricter limit on more films. Lines are unchecked. No compound has a firm check.", "conventional_cell_by_method": {"r²SCAN": {"a_A": 3.0684, "c_A": 3.5112}, "PBEsol": {"a_A": 3.0636, "c_A": 3.4976}, "RPBE": {"a_A": 3.0954, "c_A": 3.5601}}, "primitive_cell_in_r²SCAN": {"vectors_A": [[3.0684, 0.0, 0.0], [-1.5342, 2.6573, 0.0], [0.0, 0.0, 3.5112]], "fractional_sites": [["Mg", 0.0, 0.0, 0.0], ["B", 0.3333, 0.6667, 0.5], ["B", 0.6667, 0.3333, 0.5]]}, "doubts": ["Some of these results are doubtful; see the notes after them."], "largest_difference_from_a_fuller_solution_on_the_Cartesian_axes_at_5_to_20_nm_percent": {"r²SCAN": 2.5, "PBEsol": 2.5, "RPBE": 2.3}, "widths_nm": [2, 3, 4, 5, 7, 10, 15, 20, 30, 50], "mean_resistivity_uohm_cm": {"r²SCAN": {"bulk": 6.26, "film": [25.9, 20.3, 17.2, 15.3, 13.0, 11.1, 9.54, 8.72, 7.88, 7.19], "line": [52.4, 37.5, 29.9, 25.4, 20.0, 16.0, 12.8, 11.1, 9.44, 8.11]}, "PBEsol": {"bulk": 5.62, "film": [24.3, 18.9, 16.0, 14.2, 12.0, 10.2, 8.74, 7.97, 7.17, 6.51], "line": [49.8, 35.5, 28.2, 23.9, 18.8, 14.9, 11.8, 10.2, 8.66, 7.39]}, "RPBE": {"bulk": 6.55, "film": [26.5, 20.8, 17.7, 15.7, 13.3, 11.4, 9.86, 9.04, 8.18, 7.49], "line": [53.2, 38.1, 30.5, 25.8, 20.5, 16.4, 13.1, 11.4, 9.75, 8.41]}}, "least_and_most_of_the_orientations_tried_in_r²SCAN_uohm_cm": {"film": {"5 nm": [13.3, 16.8], "10 nm": [10.3, 11.7], "20 nm": [8.28, 9.1]}, "line": {"5 nm": [22.8, 29.1], "10 nm": [15.2, 17.7], "20 nm": [10.7, 11.7]}}, "by_top_face_in_r²SCAN_uohm_cm": {"(0001), with the current along [11-20]": {"film": {"5 nm": 14.9, "10 nm": 11.4, "20 nm": 9.1}, "line": {"5 nm": 23.9, "10 nm": 15.9, "20 nm": 11.3}}, "(0001), with the current at right angles to [11-20]": {"film": {"5 nm": 14.9, "10 nm": 11.4, "20 nm": 9.1}, "line": {"5 nm": 22.8, "10 nm": 15.2, "20 nm": 11.0}}, "(10-10), with the current along [-12-10]": {"film": {"5 nm": 14.4, "10 nm": 10.9, "20 nm": 8.71}, "line": {"5 nm": 23.9, "10 nm": 15.9, "20 nm": 11.3}}, "(10-10), with the current at right angles to [-12-10]": {"film": {"5 nm": 15.8, "10 nm": 11.4, "20 nm": 8.79}, "line": {"5 nm": 29.1, "10 nm": 17.7, "20 nm": 11.7}}, "(11-20), with the current along [0001]": {"film": {"5 nm": 16.3, "10 nm": 11.6, "20 nm": 8.87}, "line": {"5 nm": 29.1, "10 nm": 17.7, "20 nm": 11.7}}, "(11-20), with the current at right angles to [0001]": {"film": {"5 nm": 13.3, "10 nm": 10.3, "20 nm": 8.47}, "line": {"5 nm": 22.8, "10 nm": 15.2, "20 nm": 11.0}}, "(10-11), with the current along [-12-10]": {"film": {"5 nm": 15.3, "10 nm": 11.3, "20 nm": 8.89}, "line": {"5 nm": 24.1, "10 nm": 16.0, "20 nm": 11.4}}, "(10-11), with the current at right angles to [-12-10]": {"film": {"5 nm": 14.0, "10 nm": 10.4, "20 nm": 8.28}, "line": {"5 nm": 25.7, "10 nm": 15.9, "20 nm": 10.9}}}, "mean_resistivity_of_a_10_nm_line": {"range_across_methods_as_percent_of_their_mean": 9.2, "over_copper's_in_the_same_functional": {"r²SCAN": 1.97, "PBEsol": 1.86, "RPBE": 1.88}}, "mean_resistivity_of_a_5_nm_line": {"range_across_methods_as_percent_of_their_mean": 7.9, "over_copper's_in_the_same_functional": {"r²SCAN": 1.75, "PBEsol": 1.66, "RPBE": 1.67}}, "notes_on_the_results": {"doubts": ["In PBEsol the program warned that its phonons hadn't converged with their meshes."]}, "run_times": ["r²SCAN relaxation of the crystal, with a search for lower electronic states, in the DFT code (3 atoms): 21 s on 16 vCPUs (AMD EPYC).", "PBEsol relaxation of the crystal, with a search for lower electronic states, in the DFT code (3 atoms): 36 s on 32 vCPUs (Intel Xeon).", "RPBE relaxation of the crystal, with a search for lower electronic states, in the DFT code (3 atoms): 66 s on 32 vCPUs (Intel Xeon).", "r²SCAN phonons and phonon-limited resistivity, in the DFT code (3 atoms): 36 s on one H100.", "PBEsol phonons and phonon-limited resistivity, in the DFT code (3 atoms): 34 s on one H100.", "RPBE phonons and phonon-limited resistivity, in the DFT code (3 atoms): 53 s on one H100."]}